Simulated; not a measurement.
{"formula": "La4GaSnO", "space_group": "Cmcm", "property": "Mössbauer parameters", "of": {"nucleus": "119Sn"}, "method": {"name": "r²SCAN", "program": "dft", "known_error": "In our tests its isomer shifts missed 27 measured ones by 0.12 mm/s on average, and its splittings were typically a quarter off, and too large for tin(II)."}, "notes": ["The parameters are for atoms at rest. Velocities are for the γ ray of 23.87 keV. The splitting has the sign of eQVzz, for the excited level's tabulated quadrupole moment Q of −132 mb (Stone, IAEA, INDC(NDS)-0833, 2021).", "The isomer shift is against CaSnO₃ or SnO₂, from the density at the nucleus by a straight line that is fitted to the measured shifts of 27 sites. How well it ranks similar crystals hasn't been tested.", "Spin–orbit coupling is left out, which can move the gradients at and beside Sn. In our tests it moved some heavy elements' by next to nothing, and Bi's in Bi₂Se₃ by over half.", "Where the asymmetry is near 1, the signs and Vzz's axis say little."], "structure": {"cell": {"a": 6.825, "b": 17.417, "c": 6.839}, "sites": [["La", "4c", 0, 0.0565, 0.25], ["La", "4c", 0, 0.4209, 0.25], ["La", "8d", 0.25, 0.25, 0], ["Ga", "4c", 0, 0.8806, 0.25], ["Sn", "4c", 0, 0.6102, 0.25], ["O", "4c", 0, 0.2739, 0.25]], "relaxed_in": "r²SCAN", "starting_structure": "a calculated one from the Alexandria database"}, "values": {"sites": {"Sn": {"isomer_shift_mm_per_s": 1.83, "quadrupole_splitting_mm_per_s": 0.58, "Vzz_1e21_V_per_m2": -6.19, "asymmetry": 0.93, "Vzz_axis": "along b (towards a neighbouring La)"}}}, "ground_state": {"method": "r²SCAN", "program": "dft", "energy_above_hull_meV_per_atom": 52, "magnetic_order": "none"}, "notes_on_the_results": {"notes": ["By Löwdin's projections, Sn's valence shell holds 1.39 s and 3.25 p electrons, of which the p orbital along the axis of Vzz holds 1.10 electrons, and the two across it 1.07 each on average. These counts move charge from anions to cations, so they compare only between sites with like neighbours, and to about 0.03 electron. In our tests an imbalance of under 0.2 electron followed the gradient poorly. In a few test crystals an s electron was worth about +3.6 mm/s of shift, and a p electron −0.4."]}, "run_times": {"this_property": ["r²SCAN single point with electric field gradients, 2 runs (14 atoms): 10 s (200 k-points) and 14 s (480 k-points) on 16 vCPUs (AMD EPYC).", "r²SCAN single point (14 atoms, 200 k-points, spin-polarised): 39 s on 16 vCPUs (AMD EPYC).", "Together these used 17 vCPU-minutes."]}}